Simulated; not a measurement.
{"formula": "Sr2PtP", "space_group": "P2_1/m", "property": "plasma frequency and Fermi velocity", "method": {"name": "r²SCAN+rVV10", "program": "The DFT code and BoltzTraP2 26.3.1", "known_error": "In our tests on 28 metals, its plasma frequencies missed the measured ones by 13% in the median and were mostly too high, most of all in the magnets Fe and FeSn, at 1.7 and 2.6 times the measured."}, "notes": ["BoltzTraP2 interpolated the bands from 280 irreducible k-points. The sums over the Fermi surface are at 300 K, without spin–orbit coupling. The plasma frequency is Drude's, unscreened. All electrons are taken to have one mean free path λ, which isn't calculated. Correlations that make electrons heavier are left out."], "values": {"plasma_frequency_eV": 2.37, "rms_fermi_velocity_1e5_m_per_s": 3.26, "resistivity_times_mean_free_path_1e-16_ohm_m2": 30.9, "lowest_plasma_frequency_eV": 1.36, "highest_plasma_frequency_eV": 3.45, "resistivity_times_mean_free_path_along_best_axis_1e-16_ohm_m2": 16.5, "resistivity_times_mean_free_path_along_worst_axis_1e-16_ohm_m2": 67.6}, "structure": {"cell": {"a": 5.773, "b": 4.39, "c": 8.513, "beta": 105.45}, "sites": [["Sr", "2e", 0.208, 0.25, 0.4153], ["Sr", "2e", 0.7231, 0.25, 0.9384], ["Pt", "2e", 0.1898, 0.25, 0.7696], ["P", "2e", 0.6654, 0.25, 0.2851]], "relaxed_in": "r²SCAN+rVV10", "starting_structure": "a calculated one from the Alexandria database"}, "ground_state": {"method": "r²SCAN+rVV10", "program": "dft", "energy_above_hull_meV_per_atom": 114, "magnetic_order": "none"}, "notes_on_the_results": {"notes": ["The plasma frequency is 3.45 eV along b, 1.76 at 3° from a and 1.36 at 3° from the normal to the ab plane, with a root mean square of 2.37. On their own k-mesh, these sums have 0.52 states per eV and atom at the Fermi level.", "The resistivity times λ is 16.5 × 10⁻¹⁶ Ω m² along b, 46.4 at 6° from a and 67.6 at 6° from the normal to the ab plane, with a harmonic mean of 30.9."]}, "run_times": {"this_property": ["r²SCAN+rVV10 single point with band energies, 3 runs (8 atoms, 240 k-points): from 6 s (bands at 104 k-points) to 13 s (bands at 320 k-points) on 16 vCPUs, summing to 29 s.", "BoltzTraP2, band interpolation and Boltzmann transport, 2 runs (8 atoms, 3 bands): 3 s (104 irreducible k-points) and 3 s (280 irreducible k-points) on 4 vCPUs (Intel Xeon).", "Together these used 8.1 vCPU-minutes."]}}